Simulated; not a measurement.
{"formula": "Na2BeF4", "space_group": "Pnma", "property": "electric field gradients and quadrupole couplings", "method": {"name": "r²SCAN", "program": "dft", "known_error": "In our tests on 74 crystals, 83 quadrupole couplings of various elements lay typically 10% from the measured ones, and within 25% four times in five, though small ones can be far off."}, "notes": ["The gradients are for atoms at rest. Vzz is the tensor's principal value of largest size. A coupling is the size of eQVzz/h, for the isotope's tabulated quadrupole moment Q (Stone, IAEA, INDC(NDS)-0833, 2021). A site's number counts its element's sites in the structure's order.", "The remaining notes are on the crystal's structure and ground state.", "The gap of a halide in r²SCAN is typically 25 to 35% too narrow, by our tests."], "caution": "Some of these results are doubtful; see the notes after them.", "structure": {"cell": {"a": 10.848, "b": 6.509, "c": 4.863}, "sites": [["Na", "4a", 0, 0, 0], ["Na", "4c", 0.2213, 0.25, 0.4874], ["Be", "4c", 0.4041, 0.25, 0.9258], ["F", "4c", 0.038, 0.25, 0.696], ["F", "4c", 0.4063, 0.25, 0.2426], ["F", "8d", 0.1611, 0.5576, 0.3024]], "relaxed_in": "r²SCAN", "starting_structure": "a calculated one from the Materials Project"}, "values": {"sites": {"Na1": {"Vzz_1e21_V_per_m2": 1.07, "asymmetry": 0.99, "isotope": "23Na", "quadrupole_coupling_size_MHz": 2.68, "highest_NQR_line_MHz": 1.55}, "Na2": {"Vzz_1e21_V_per_m2": 0.81, "asymmetry": 0.01, "Vzz_axis": "at 75° to its shortest bond (to F)", "isotope": "23Na", "quadrupole_coupling_size_MHz": 2.04, "highest_NQR_line_MHz": 1.02}, "Be": {"Vzz_1e21_V_per_m2": 0.075, "asymmetry": 0.82, "isotope": "9Be", "quadrupole_coupling_size_MHz": 0.096, "highest_NQR_line_MHz": 0.053}, "F1": {"Vzz_1e21_V_per_m2": 5.39, "asymmetry": 0.14}, "F2": {"Vzz_1e21_V_per_m2": 5.38, "asymmetry": 0.13}, "F3": {"Vzz_1e21_V_per_m2": 5.29, "asymmetry": 0.05}}}, "ground_state": {"method": "r²SCAN", "program": "dft", "energy_above_hull_meV_per_atom": 0, "magnetic_order": "none"}, "notes_on_the_results": {"notes": ["Where the asymmetry is near 1, Vzz's sign and axis say little."]}, "run_times": {"this_property": ["r²SCAN single point with electric field gradients (28 atoms, 120 k-points): 8 s on 16 vCPUs (AMD EPYC)."]}}